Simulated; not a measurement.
{"formula": "BaSrCa2Cl8", "space_group": "P2/m", "property": "relaxed structure and formation energy", "method": {"name": "r²SCAN+rVV10", "program": "dft"}, "notes": ["The hull is built from a list of measured and predicted phases of these elements, in the same method. Most of those were relaxed by a learned potential and then loosely by DFT, which in a few left the potential's cell as it was.", "A label such as Cl1 counts that element's sites, in the structure's order.", "The formation energy is relative to bcc Ba, fcc Sr (ferromagnetic in r²SCAN+rVV10, unlike the real metal; the moments lower that metal by about 8 meV per Sr atom), fcc Ca and Cl₂ molecules.", "Our list of phases has no other structure of this formula, so none was compared.", "The gap of a halide in r²SCAN+rVV10 is typically 25 to 35% too narrow, by our tests."], "caution": "Some of these results are doubtful; see the notes after them.", "structure": {"cell": {"a": 6.534, "b": 8.723, "c": 6.458, "beta": 90.99}, "sites": [["Ba", "1a", 0, 0, 0], ["Sr", "1b", 0, 0.5, 0], ["Ca", "2l", 0.5, 0.2546, 0.5], ["Cl", "2m", 0.2726, 0, 0.6222], ["Cl", "2n", 0.2685, 0.5, 0.6422], ["Cl", "4o", 0.2633, 0.2626, 0.152]], "relaxed_in": "r²SCAN+rVV10", "before_relaxation": {"source": "a calculated one from the Alexandria database", "space_group": "P2/m", "cell": {"a": 6.712, "b": 8.826, "c": 6.74, "beta": 90.3}, "sites": [["Ba", "1a", 0, 0, 0], ["Sr", "1b", 0, 0.5, 0], ["Ca", "2l", 0.5, 0.254, 0.5], ["Cl", "2m", 0.3151, 0, 0.6716], ["Cl", "2n", 0.3064, 0.5, 0.6839], ["Cl", "4o", 0.2169, 0.2633, 0.2031]]}}, "values": {"formation_energy_eV_per_atom": -2.819, "energy_above_hull_meV_per_atom": 77, "cohesive_energy_eV_per_atom": 4.41, "band_gap_eV": 5.81, "gap_is_direct": false, "least_direct_gap_eV": 5.85, "density_g_per_cm3": 2.66, "volume_Å3_per_atom": 30.67, "magnetic_order": "none", "dimensions_of_bonding": 3, "is_polar": false, "nearest_neighbours_Å": {"Ca–Cl": 2.71, "Sr–Cl": 2.86, "Ba–Cl": 3.02}, "neighbours": {"Ba": "6 Cl (4 at 3.02 and 2 at 3.05 Å) [BaCl₆ octahedron, angles 81 to 99°]", "Sr": "6 Cl (4 at 2.86 and 2 at 2.93 Å) [SrCl₆ octahedron, angles 85 to 95°]", "Ca": "6 Cl (2 at 2.71 and 4 at 2.79 Å) [CaCl₆ octahedron, angles 75 to 103°]", "Cl1": "2 Ca at 2.79 Å and 1 Ba at 3.05 Å", "Cl2": "2 Ca at 2.79 Å and 1 Sr at 2.93 Å", "Cl3": "1 Ca at 2.71 Å, 1 Sr at 2.86 Å and 1 Ba at 3.02 Å"}, "lowest_mixture_of_other_formulas": [{"formula": "CaCl2", "space_group": "Pbca", "share_of_atoms": 0.5, "formation_energy_eV_per_atom": -2.808, "structure_is_by_analogy": true}, {"formula": "Ba2SrCl6", "space_group": "P-62m", "share_of_atoms": 0.375, "formation_energy_eV_per_atom": -3.001, "structure_is_by_analogy": true}, {"formula": "SrCl2", "space_group": "Pnma", "share_of_atoms": 0.125, "formation_energy_eV_per_atom": -2.932, "structure_is_by_analogy": true}], "energy_above_that_mixture_meV_per_atom": 77}, "notes_on_the_results": {"notes": ["DFT reaches this structure both by itself and after a learned potential has taken the relaxation's first steps. No distortion of lower symmetry was looked for, except any that an order of spins or orbitals brings, so the crystal may be unstable against one.", "The crystal's relaxation moved far from the starting structure.", "Through its 6 Cl, Ba shares edges with 2 Sr, and corners with 8 Ca. Through its 6 Cl, Sr shares edges with 2 Ba, and corners with 8 Ca. Through its 6 Cl, Ca shares edges with 2 Ca, and corners with 4 Ba and 4 Sr.", "The CaCl₂ in the mixture lies 10 meV per atom below a measured form, which is in space group Pnnm (COD 1011280).", "The SrCl₂ in the mixture lies 9 meV per atom below a measured form, which is in space group Fm-3m (COD 1541509).", "No moments survive from a start with parallel spins.", "The band gap is indirect, from the zone-boundary point k = (0.5, 0, 0) to Γ. The least direct gap lies at Γ. Here k is in the reciprocal axes of the conventional cell."], "on_the_method": {"known_error": "On compounds with a large volume per atom in our tests, it missed measured formation enthalpies by 0.06 eV per atom and volumes by 1.7% on average. Its competing phases and elements may have used any of our builds. Put on one zero, their energies agreed within 0.13 meV per atom in nine of ten, but about one magnetic run in fifty ended in another state."}}, "run_times": {"relaxation_and_ground_state": ["The learned potential PET-MAD, first guess at the structure, which DFT may not use (12 atoms): 12 s on 4 vCPUs (AMD EPYC).", "r²SCAN+rVV10 single point, 2 runs (12 atoms, 24 k-points, spin-polarised): 19 to 20 s each on 4 vCPUs (Intel Xeon).", "r²SCAN+rVV10 single point (12 atoms, 96 k-points): 11 s on 16 vCPUs (Intel Xeon).", "r²SCAN+rVV10 relaxation (12 atoms, 24 k-points, 6 steps): 13 s on 16 vCPUs (Intel Xeon).", "r²SCAN+rVV10 relaxation (12 atoms, 16 k-points, 7 steps): 26 s on 4 vCPUs (Intel Xeon).", "r²SCAN+rVV10 single point with band energies (12 atoms, 36 k-points, bands at 88 k-points): 14 s on 16 vCPUs (Intel Xeon).", "r²SCAN+rVV10 single point with band energies (12 atoms, 36 k-points, bands at 20 k-points): 19 s on 4 vCPUs (Intel Xeon).", "Together these used 17 vCPU-minutes."]}}